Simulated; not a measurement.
{"formula": "Li4MnPu3Se8", "space_group": "R-3m", "property": "orbital make-up of the electronic states", "method": {"name": "r²SCAN, with Löwdin's projections of the states", "program": "our DFT code", "known_error": "In our tests on 61 crystals, our DFT code and VASP agreed within 0.05 eV on a centre and 1 point on a share nine times in ten, but another choice of orbitals often changes a share by 10 to 60% of itself, and typically moves a centre by 0.1 eV, or by 0.3 for an early metal's d and 0.7 for a metal's p."}, "notes": ["Our DFT code projects the states on free atoms' orbitals, made orthogonal by Löwdin's method, and our own script averages over energy, so counts and shares are approximate.", "A shell's centre is the mean energy of the middle 80% of its filled states, over all its element's atoms, and its marks are the means around their 10% and 90% points. Its count includes its share of the bonds, so a formally empty shell has one too.", "Energies are from the Fermi level, and states are counted down to −12 eV, or −17 for Pu 6d and Se 4p. A shell may have gaps between its marks, so its centre is a mean and needn't be a level. Weight in a distant band can pull a mark far out, and the centre too.", "In reality the 5f states of Pu are much changed by spin–orbit coupling and by correlation, which are left out, so their figures are only a rough guide.", "Densities of states are of both spins, and are converged to about 5%, except beside narrow peaks and in dips. Those at the Fermi level are averaged over about 0.1 eV, so beside a steep edge they take in its tail.", "The rest of the states lies in shells that aren't named, such as most elements' outer s, or in no orbital, as between the atoms. Most metals' empty p shells aren't projected on, so their neighbours' counts and shares take in part of that weight.", "The d shell of Pu is wide enough to take in part of the neighbours' states, so its weight in the filled states and at the Fermi level can be too high.", "These states are calculated without spin–orbit coupling, which would split Se 4p.", "The remaining notes are on the crystal's structure and ground state.", "A partly filled 5f shell has several states in r²SCAN, and a calculation can end in one that is up to 0.1 eV per atom above the lowest, with another gap and another ranking of the magnetic orders.", "Without a U, r²SCAN can turn an insulating sulfide or selenide with moments into a metal, as r²SCAN did GaV₄S₈ in our tests, though most such metals had no gap in HSE06 either.", "r²SCAN can give a metal moments that are too large, or that the real one lacks, and can choose the wrong order."], "caution": "The crystal's structure or ground state is in some doubt; see the notes after the results.", "structure": {"cell": {"a": 8.146, "c": 19.332}, "sites": [["Li", "3a", 0, 0, 0], ["Li", "9e", 0.5, 0, 0], ["Mn", "3b", 0, 0, 0.5], ["Pu", "9d", 0.5, 0, 0.5], ["Se", "6c", 0, 0, 0.2534], ["Se", "18h", 0.161, 0.839, 0.5823]], "relaxed_in": "r²SCAN", "starting_structure": "a calculated one from the Alexandria database"}, "values": {"filled_shells": {"Mn 3d": {"electrons_per_atom": 5.3, "centre_eV": -3.26, "lower_mark_eV": -4.1, "upper_mark_eV": -1.5}, "Pu 6d": {"electrons_per_atom": 2.2, "centre_eV": null, "lower_mark_eV": null, "upper_mark_eV": -1.8}, "Pu 5f": {"electrons_per_atom": 5.2, "centre_eV": -1.27, "lower_mark_eV": -2.4, "upper_mark_eV": -0.3}, "Se 4p": {"electrons_per_atom": 4.7, "centre_eV": -2.63, "lower_mark_eV": -4.1, "upper_mark_eV": -1.3}}, "states_at_the_fermi_level_per_eV_per_atom": 0.53, "mean_states_per_eV_per_atom_in_ranges_from_the_fermi_level": {"−1.5 to 0 eV": 0.75, "−0.3 to 0 eV": 0.48, "0 to 0.3 eV": 0.19, "0 to 1.5 eV": 0.29}, "shares_at_the_fermi_level_percent": {"Pu 5f": 92, "Se 4p": 6, "Pu 6d": 1, "Mn 3d": 1, "the rest": 1}, "states_at_the_fermi_level_per_eV_per_atom_of_its_element": {"Mn 3d": 0.045, "Pu 6d": 0.04, "Pu 5f": 2.6, "Se 4p": 0.059}}, "ground_state": {"method": "r²SCAN", "program": "our DFT code", "energy_above_hull_meV_per_atom": 7, "magnetic_order": "ferromagnetic", "kind_of_order_is_decided_in_this_method": false}, "notes_on_the_results": {"notes": ["Part of Pu 6d lies far down, among the s bands, which pull its lower mark down to −12.7 eV, and can pull its centre too, which comes out at −4.66 eV, so neither is given as a value.", "Within 1.5 eV of the Fermi level the density of states, per eV and atom and averaged over about 0.1 eV, is highest (1.51) at −1.40 eV. Within 1.5 eV of the Fermi level it is lowest (0.003) at +1.25 eV.", "The remaining notes are on the crystal's structure and ground state.", "The ground state's moments on plutonium are the spins alone, without the orbital moments that spin–orbit coupling brings. The real moments on plutonium, and their order, may be quite different, or they may vanish.", "The magnetic order is undecided, since the lowest states are too close to rank with confidence.", "The ground state's Fermi level lies less than 0.1 eV below a gap of about 0.3 eV, with 1 hole between them for every 16 atoms. r²SCAN puts the filled 5f levels of plutonium too high and the empty ones too low, which can close a gap, and then makes its magnetic order unreliable.", "Spin–orbit coupling takes the ground state's density of states at the Fermi level from 0.53 to 0.31 per eV per atom. So large a change may come from a sharp peak, and is then unreliable."]}, "run_times": {"this_property": ["Our DFT code, r²SCAN single point with density of states (16 atoms, 6×6×6 k-mesh, 10×10×10 k-mesh for the density of states, spin-polarised): 4.8 min on 16 vCPUs (Intel Xeon)."]}}